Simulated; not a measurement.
{"formula": "Zn3In2S6", "space_group": "P3m1", "property": "relaxed structure and ground state", "method": {"name": "AM05", "program": "VASP 6.6.1", "in_general": "The crystal is relaxed with density functional theory in VASP, a plane-wave PAW code, using AM05, a GGA functional, with spin. DFT starts from a learned potential's guess (PET-MAD or PET-OMat) where that lies near the starting structure, and from the starting structure too where the guess goes far. A few collinear magnetic orders are tried wherever a moment survives, and the relaxation keeps the starting symmetry unless such an order lowers it. All this is at 0 K, for perfectly ordered crystals, without zero-point energy, spin–orbit coupling, a Hubbard U or long-range dispersion forces. VASP gives the energies, forces and stresses, and our own optimiser moves the atoms and the cell, with the stress corrected for the finite cutoff."}, "values": {"volume_Å3_per_atom": 21.31, "density_g_per_cm3": 4.38, "band_gap_eV": 0.08, "least_direct_gap_eV": 0.08, "magnetic_order": "none"}, "structure": {"cell": {"a": 3.859, "c": 18.177}, "sites": [["Zn", "1a", 0, 0, 0], ["Zn", "1a", 0, 0, 0.4231], ["Zn", "1b", "1/3", "2/3", 0.5905], ["In", "1b", "1/3", "2/3", 0.1842], ["In", "1c", "2/3", "1/3", 0.7964], ["S", "1a", 0, 0, 0.2408], ["S", "1a", 0, 0, 0.5567], ["S", "1a", 0, 0, 0.8764], ["S", "1b", "1/3", "2/3", 0.0457], ["S", "1b", "1/3", "2/3", 0.3857], ["S", "1b", "1/3", "2/3", 0.7241]], "relaxed_in": "AM05", "starting_structure": "a calculated one from the Materials Project", "before_relaxation": {"space_group": "P3m1", "cell": {"a": 3.906, "c": 18.784}, "sites": [["Zn", "1a", 0, 0, 0], ["Zn", "1a", 0, 0, 0.4266], ["Zn", "1b", "1/3", "2/3", 0.5981], ["In", "1b", "1/3", "2/3", 0.1764], ["In", "1c", "2/3", "1/3", 0.8028], ["S", "1a", 0, 0, 0.2313], ["S", "1a", 0, 0, 0.5636], ["S", "1a", 0, 0, 0.8804], ["S", "1b", "1/3", "2/3", 0.0429], ["S", "1b", "1/3", "2/3", 0.3894], ["S", "1b", "1/3", "2/3", 0.7323]]}}, "notes_on_the_results": {"notes": ["Relaxed Zn₃In₂S₆: space group P3m1, 11 atoms in the primitive cell, 21.31 Å³ per atom, 4.38 g/cm³", "Neighbours: Zn1, Zn2 and Zn3 have 4 S at 2.25 to 2.43 Å [ZnS₄ tetrahedron, angles 105 to 113°]. In1 has 4 S (3 at 2.45 and 1 at 2.52 Å) [InS₄ tetrahedron, angles 104 to 115°]. In2 has 6 S (3 at 2.59 and 3 at 2.66 Å) [InS₆ octahedron, angles 85 to 96°]. S1 has 3 In at 2.45 Å. S2 has 4 Zn (3 at 2.31 and 1 at 2.43 Å). S3 and S6 have 1 Zn at 2.25 to 2.43 Å and 3 In at 2.59 to 2.66 Å. S4 has 3 Zn at 2.38 Å and 1 In at 2.52 Å. S5 has 3 Zn at 2.33 Å. The shortest Zn–Zn distance is 3.77 Å and In–In 3.86 Å.", "The strongest bonds, judged by their lengths, form layers, and the shortest contact between those is Zn–S at 3.31 Å.", "DFT ends in this structure both from the starting structure and from a learned potential's guess.", "Elemental S couldn't be calculated in AM05, so there is no formation energy.", "Magnetism: no moments. No lower state came from starting with parallel spins.", "Band gap (AM05): 0.08 eV, direct, at Γ."]}, "run_times": {"this_calculation": ["VASP, AM05 single point, 5 runs (11 atoms): from 29 s (144 k-points, light settings) to 18 min (144 k-points, spin-polarised, light settings) on 16 vCPUs, summing to 39 min.", "The learned potential PET-OMat, finite-difference Hessian to precondition DFT's relaxation, 3 runs (11 atoms): 7 to 9 s each on 4 vCPUs (AMD EPYC), summing to 23 s.", "VASP, AM05 relaxation, 3 runs (11 atoms): from 3.2 min (144 k-points, 4 steps) to 4.6 min (36 k-points, 6 steps) on 16 vCPUs, summing to 12 min.", "VASP, AM05 single point with band energies (11 atoms, 225 k-points, bands at 90 k-points): 2.3 min on 16 vCPUs (Intel Xeon).", "Together these used 14 vCPU-hours."]}}